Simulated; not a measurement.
{"formula": "Ca3Zn6Ge5", "space_group": "Pmmn", "property": "plasma frequency and Fermi velocity", "method": {"name": "r²SCAN", "program": "The DFT code and BoltzTraP2 26.3.1", "known_error": "In our tests on 28 metals, its plasma frequencies missed the measured ones by 13% in the median and were mostly too high, most of all in the magnets Fe and FeSn, at 1.7 and 2.6 times the measured."}, "notes": ["BoltzTraP2 interpolated the bands from 3240 irreducible k-points. The sums over the Fermi surface are at 300 K, without spin–orbit coupling. The plasma frequency is Drude's, unscreened. All electrons are taken to have one mean free path λ, which isn't calculated. Correlations that make electrons heavier are left out."], "values": {"plasma_frequency_eV": 3.9, "rms_fermi_velocity_1e5_m_per_s": 6.75, "resistivity_times_mean_free_path_1e-16_ohm_m2": 23.6, "lowest_plasma_frequency_eV": 1.86, "highest_plasma_frequency_eV": 4.92, "resistivity_times_mean_free_path_along_best_axis_1e-16_ohm_m2": 15.1, "resistivity_times_mean_free_path_along_worst_axis_1e-16_ohm_m2": 77.4}, "structure": {"origin_choice": 2, "cell": {"a": 4.074, "b": 12.331, "c": 10.745}, "sites": [["Ca", "2a", 0.25, 0.25, 0.247], ["Ca", "4e", 0.25, 0.5896, 0.249], ["Zn", "2b", 0.25, 0.75, -0.0079], ["Zn", "2b", 0.25, 0.75, 0.4906], ["Zn", "4e", 0.25, 0.0849, 1.0026], ["Zn", "4e", 0.25, 0.5719, 0.6228], ["Ge", "2a", 0.25, 0.25, 0.8599], ["Ge", "4e", 0.25, 0.1162, 0.5171], ["Ge", "4e", 0.25, 0.5802, 0.8535]], "relaxed_in": "r²SCAN", "starting_structure": "a calculated one from the Alexandria database"}, "ground_state": {"method": "r²SCAN", "program": "dft", "energy_above_hull_meV_per_atom": 45, "magnetic_order": "none"}, "notes_on_the_results": {"notes": ["The plasma frequency is 4.92 eV along a, 4.23 along b and 1.86 along c, with a root mean square of 3.90. On their own k-mesh, these sums have 0.25 states per eV and atom at the Fermi level.", "The resistivity times λ is 15.1 × 10⁻¹⁶ Ω m² along a, 20.7 along b and 77.4 along c, with a harmonic mean of 23.6."]}, "run_times": {"this_property": ["r²SCAN single point with band energies, 13 runs (28 atoms, 90 k-points): from 41 s (bands at 84 k-points) to 5.1 min (bands at 1,080 k-points) on 16 vCPUs, summing to 35 min.", "BoltzTraP2, band interpolation and Boltzmann transport, 5 runs (28 atoms, 12 bands): from 3 s (36 irreducible k-points) to 11 s (1,248 irreducible k-points) on 4 vCPUs (AMD EPYC), summing to 26 s.", "BoltzTraP2, band interpolation and Boltzmann transport (28 atoms, 12 bands, 3,240 irreducible k-points): 34 s on 32 vCPUs (AMD EPYC).", "Together these used 9.7 vCPU-hours."]}}